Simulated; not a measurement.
{"formula": "Nb12ZnAl3", "space_group": "Pmmm", "property": "relaxed structure and formation energy", "method": {"name": "r²SCAN", "program": "dft", "known_error": "On alloys and other crystals with few anions or none in our tests, it missed measured formation enthalpies by 0.05 eV per atom and volumes by 1.5% on average. Its competing phases and elements may have used any of our builds. Put on one zero, their energies agreed within 0.13 meV per atom in nine of ten, but about one magnetic run in fifty ended in another state."}, "notes": ["A learned potential took the relaxation's first steps, and DFT finished it. No distortion of lower symmetry was looked for, except any that an order of spins or orbitals brings, so the crystal may be unstable against one.", "The hull is built from a list of measured and predicted phases of these elements, in the same method. Most of those were relaxed by a learned potential and then loosely by DFT, which in a few left the potential's cell as it was.", "In our tests the cohesive energies of 22 transition metals missed by 0.4 eV per atom on average, and a compound carries its elements' errors in proportion.", "The states at the Fermi level are averaged over about 0.1 eV.", "A label such as Nb1 counts that element's sites, in the structure's order.", "The formation energy is relative to bcc Nb, hcp Zn and fcc Al.", "Our list of phases has no other structure of this formula, so none was compared."], "structure": {"cell": {"a": 5.174, "b": 5.183, "c": 10.334}, "sites": [["Nb", "2i", 0.2521, 0, 0], ["Nb", "2j", 0.2464, 0, 0.5], ["Nb", "2r", 0, 0.5, 0.1241], ["Nb", "2r", 0, 0.5, 0.3717], ["Nb", "4v", 0.5, 0.2469, 0.2491], ["Zn", "1f", 0.5, 0.5, 0], ["Al", "1h", 0.5, 0.5, 0.5], ["Al", "2q", 0, 0, 0.2504]], "relaxed_in": "r²SCAN", "before_relaxation": {"source": "a calculated one from the Alexandria database", "space_group": "Pmmm", "cell": {"a": 5.211, "b": 5.216, "c": 10.381}, "sites": [["Nb", "2i", 0.2509, 0, 0], ["Nb", "2j", 0.2494, 0, 0.5], ["Nb", "2r", 0, 0.5, 0.1246], ["Nb", "2r", 0, 0.5, 0.3728], ["Nb", "4v", 0.5, 0.2475, 0.2497], ["Zn", "1f", 0.5, 0.5, 0], ["Al", "1h", 0.5, 0.5, 0.5], ["Al", "2q", 0, 0, 0.2505]]}}, "values": {"formation_energy_eV_per_atom": -0.174, "energy_above_hull_meV_per_atom": 46, "cohesive_energy_eV_per_atom": 5.76, "band_gap_eV": 0.0, "states_at_fermi_level_per_eV_per_atom": 1.27, "unenhanced_sommerfeld_coefficient_mJ_per_K2_per_mol_of_atoms": 2.99, "density_g_per_cm3": 7.56, "volume_Å3_per_atom": 17.32, "magnetic_order": "none", "dimensions_of_bonding": 3, "is_polar": false, "nearest_neighbours_Å": {"Nb–Nb": 2.55, "Nb–Al": 2.88, "Nb–Zn": 2.89}, "neighbours": {"Nb1 and Nb3": "10 Nb (2 at 2.56 to 2.61 and 8 at 3.15 to 3.17 Å), 2 Zn at 2.89 Å and 2 Al at 2.90 Å", "Nb2 and Nb4": "10 Nb (2 at 2.55 to 2.65 and 8 at 3.17 to 3.18 Å) and 4 Al at 2.88 to 2.91 Å", "Nb5": "10 Nb (2 at 2.56 to 2.62 and 8 at 3.15 to 3.18 Å), 3 Al (2 at 2.89 and 1 at 2.91 Å) and 1 Zn at 2.89 Å", "Zn": "12 Nb at 2.89 Å [icosahedron]", "Al1 and Al2": "12 Nb at 2.88 to 2.91 Å [icosahedron]"}, "lowest_mixture_of_other_formulas": [{"formula": "Nb2Al", "space_group": "P4_2/mnm", "share_of_atoms": 0.562, "formation_energy_eV_per_atom": -0.349, "structure_is_from": "the Materials Project"}, {"formula": "Nb", "share_of_atoms": 0.321}, {"formula": "Nb6Zn7", "space_group": "R-3m", "share_of_atoms": 0.116, "formation_energy_eV_per_atom": -0.204, "structure_is_from": "the Materials Project"}], "energy_above_that_mixture_meV_per_atom": 46}, "notes_on_the_results": {"notes": ["No lower state came from starting with parallel or opposed spins."]}, "run_times": {"relaxation_and_ground_state": ["The learned potential PET-MAD, first guess at the structure, which DFT may not use (16 atoms): 10 s on 4 vCPUs (Intel Xeon).", "r²SCAN single point, 2 runs (16 atoms): 18 s (144 k-points, light settings) and 28 s (48 k-points, spin-polarised) on 4 vCPUs (Intel Xeon).", "r²SCAN single point, 13 runs (16 atoms): from 10 s to 37 s (both of those: 144 k-points, spin-polarised, light settings) on 16 vCPUs, summing to 3.5 min.", "r²SCAN relaxation (16 atoms, 144 k-points, 6 steps): 13 s on 16 vCPUs (Intel Xeon).", "r²SCAN single point with band energies (16 atoms, 180 k-points, bands at 170 k-points): 17 s on 16 vCPUs (Intel Xeon).", "Together these used 68 vCPU-minutes."]}}